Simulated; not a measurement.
{"formula": "PbSe", "space_group": "Fm-3m", "property": "point defect", "of": {"defect": "La on Pb's site"}, "method": {"name": "r²SCAN+rVV10 supercell at one k-point, searched from several starting structures in PBEsol, corrected for its size, and set against HSE06's band edges, with the energies of the states that are stable or nearly so from a larger supercell of 128 atoms", "program": "VASP 6.6.1, with our DFT code for the band edges and the permittivity, and pydefect 0.10.1 for the correction", "known_error": "Twenty donors' levels were 0.15 eV from measured ones on average, but the seven deeper than 0.1 eV were 0.4 off and the worst 1.4; formation energies were 0.5 eV off for Schottky and Frenkel pairs, nearly all in halides, and a like calculation of neutral oxygen vacancies was 0.8 eV off; those tests had no larger supercell."}, "notes": ["Charges from +1 to −1 were calculated, in a supercell of 54 atoms whose images lie 13.0 Å apart. There, at one mean-value k-point, away from Γ, VASP relaxed seven defect structures with PBEsol, and then, with r²SCAN+rVV10, the best at each charge that the defect held. A relaxation stops, often at its first step in the second functional, once it is predicted to gain under 4 meV more in the first or 8 meV in the second, and that gain is counted. One that runs out of steps may have up to 50 meV left. The size correction (after Kumagai and Oba) uses a static permittivity of over 200.", "Where La has a partly filled d or f shell, its levels are less sure, since r²SCAN misplaces such a shell.", "A DX centre isn't ruled out, since the search has missed that deep state of charge −1 in other such donors. Only the nearest neighbours are listed, so longer bonds may be left out.", "The remaining notes are on the crystal's structure and ground state.", "Without spin–orbit coupling, the gap in r²SCAN+rVV10 of a compound of Pb, Bi or Po can be far wider than the real one, as it is in PbTe and Bi₂Te₃.", "With spin–orbit coupling a gap in r²SCAN+rVV10 is usually too narrow, so it needn't be nearer the real one than the gap without."], "values": {"host_band_gap_eV": 0.72, "stable_charges": [1, 0], "further_charges_may_be_stable": true, "transition_levels": [{"charges": "+1/0", "above_valence_band_eV": 0.72, "below_conduction_band_eV": 0.0, "kind": "shallow donor"}], "formation_energy_with_fermi_level_at_valence_band_top_eV": {"+1": -0.5, "0": 0.22}, "formation_energy_with_fermi_level_in_mid_gap_eV": -0.14, "growth_for_these_energies": {"favours_the_defect": "most", "chemical_potentials_from_elements_at_0_K_eV": {"La": -3.88, "Pb": 0.0}, "in_equilibrium_with": ["elemental Pb", "solid La₂Se₃ (structure by analogy)"]}}, "structure": {"cell": {"a": 6.14}, "sites": [["Pb", "4a", 0, 0, 0], ["Se", "4b", 0.5, 0.5, 0.5]], "relaxed_in": "r²SCAN+rVV10", "starting_structure": "a measured one from the Crystallography Open Database"}, "ground_state": {"method": "r²SCAN+rVV10", "program": "our DFT code", "energy_above_hull_meV_per_atom": 0, "magnetic_order": "none"}, "notes_on_the_results": {"notes": ["Aligned by the mean electrostatic potential, HSE06's valence-band top lies 0.11 eV below r²SCAN+rVV10's, and its conduction-band bottom 0.04 eV above r²SCAN+rVV10's, whose gap is 0.57 eV with the supercell's settings. Spin–orbit coupling is left out, and may narrow that gap by up to about 1 eV. Unless it is said below, a deep level stays put while those edges move, so its depth changes by that edge's shift.", "With r²SCAN+rVV10, VASP also relaxed the states that are stable or nearly so in a larger supercell, of 128 atoms whose images lie 17.4 Å apart, and corrected them likewise. That changed their energies by +0.16 eV at +1. The results include those changes, while the structures and any other state's energy are the first cell's. Counting from the valence-band top, the first cell alone gave (+1/0) shallow, under 0.01 eV from the conduction-band bottom by a hydrogen-like model. A still larger cell might move the formation energy by up to as much again, either way.", "The level (+1/0) is shallow: no deeper state of its electron was found by a search that began in PBEsol, and a hydrogen-like model with a calculated band mass of 0.17 free-electron masses binds it by under 0.01 eV.", "At a charge of +1, it has 6 Se at 3.01 Å, where Pb had 6 Se at 3.07 Å.", "With the Fermi level less than 0.50 eV above the valence-band top its energy is below zero, so it would form until it had pushed the Fermi level back.", "The remaining notes are on the crystal's structure and ground state.", "An estimate puts this formula's other structure higher. It rests on a stored DFT result in our DFT code's r²SCAN+rVV10."]}, "run_times": {"this_property": ["Our DFT code, r²SCAN single point, 2 runs (2 atoms): 3 s (6×6×6 k-mesh) and 5 s (9×9×9 k-mesh) on 4 vCPUs.", "Our DFT code, r²SCAN single point with band energies, 3 runs (2 atoms, 7×7×7 k-mesh): from 3 s (bands at 3 k-points) to 5 s (bands at 4 k-points) on 4 vCPUs, summing to 13 s.", "Our DFT code, HSE06 single point (2 atoms, 6×6×6 k-mesh): 5 s on 16 vCPUs (AMD EPYC).", "Our DFT code, r²SCAN DFPT Γ-point phonons, permittivity and Born charges with their ground state (2 atoms, 9×9×9 k-mesh, 9×9×9 k-mesh for the density and further k-points of its own for the field's response): 30 s on 4 vCPUs (Intel Xeon).", "Our DFT code, r²SCAN DFPT Γ-point phonons with their ground state (2 atoms, 14×14×14 k-mesh): 6 s on 16 vCPUs (AMD EPYC).", "pydefect, finite-size charge corrections, 7 runs: 2 to 3 s each on 4 vCPUs, summing to 15 s.", "Its runs, timed or not, include those on the perfect crystal, and any on an element, but not those behind its hull of competing phases."]}}